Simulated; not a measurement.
{"formula": "MoCr4Pt", "space_group": "F-43m", "property": "magnetic moments under pressure", "method": {"name": "r²SCAN, from cells of slightly less and more volume with the shape and atoms relaxed, at 0 K", "program": "dft", "known_error": "In our tests of r²SCAN on three strongly magnetic metals, the net moment's fall with pressure was within 12% of the measured one in two of them, but three times too small in YFe₂, and in 29 crystals whose d ln m/d ln V was 1 or more, another meta-GGA found no magnetic order in half, and typically differed by a factor of two in the rest."}, "notes": ["The values leave out spin–orbit coupling."], "caution": "Some of these results are doubtful; see the notes after them.", "values": {"log_moment_slope_with_log_volume": 17.2, "hydrostatic_bulk_modulus_GPa": 182}, "structure": {"cell": {"a": 6.737}, "sites": [["Mo", "4a", 0, 0, 0], ["Cr", "16e", 0.6265, 0.6265, 0.6265], ["Pt", "4c", 0.25, 0.25, 0.25]], "relaxed_in": "r²SCAN", "starting_structure": "a calculated one from the Alexandria database"}, "ground_state": {"method": "r²SCAN", "program": "dft", "energy_above_hull_meV_per_atom": 313, "magnetic_order": "antiferromagnetic"}, "notes_on_the_results": {"notes": ["With 2% less and more volume (steps of 0.02 in ln V), and the shape and atoms relaxed, in the same magnetic order, the pressure changes by +4.08 and −3.22 GPa, which is a bulk modulus of 182 GPa.", "The integral of the spin density's size, which is 0.59 μB per atom, changes by −35.95% when squeezed and by +32.85% when stretched, so d ln m/d ln V is 17.20.", "Its elastic constants give a hydrostatic bulk modulus of 203 GPa instead, so the modulus and any slopes are rough.", "The remaining notes are on the crystal's structure and ground state.", "DFT often gives a metal weak moments that the real one lacks, so this one's may not be real.", "In its magnetic order, a distortion strains the crystal by up to 0.8%, which is averaged out in the structure that is given."]}, "run_times": {"this_property": ["r²SCAN relaxation in a fixed cell, 9 runs (6 atoms, 1,152 k-points, spin-polarised): from 14 s to 83 s (both of those: 2 steps) on 16 vCPUs, summing to 4.8 min."]}}